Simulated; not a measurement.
{"formula": "Ca2EuSbBr3", "space_group": "P4/mmm", "property": "Mössbauer parameters", "of": {"nucleus": "121Sb"}, "method": {"name": "r²SCAN+rVV10", "program": "dft", "known_error": "In our tests its isomer shifts missed 16 measured ones by 0.5 mm/s on average, and its quadrupole couplings missed 83 measured ones of various elements, three of them Sb's, by 10% in the median."}, "notes": ["The parameters are for atoms at rest. Velocities are for the γ ray of 37.13 keV. The coupling is eQVzz, for the ground level's tabulated quadrupole moment Q of −543 mb (Stone, IAEA, INDC(NDS)-0833, 2021).", "The hyperfine field rests on the calculated magnetic order, leaves out its orbital and dipolar parts, and isn't given as a value. At Sb in Pd₂MnSb it was 15% too large (Phys. Rev. C 13, OSTI 7362589).", "The isomer shift is against InSb, from the density at the nucleus by a straight line that is fitted to the measured shifts of 16 sites. In our tests that line put InSb itself at +0.47 mm/s, and not at zero. How well it ranks similar crystals hasn't been tested.", "Spin–orbit coupling is left out, which can move the gradients at and beside Eu and Sb. In our tests it moved some heavy elements' by next to nothing, and Bi's in Bi₂Se₃ by over half.", "The gradients are those of the magnetic state, whose order, uneven filling of the orbitals or slight distortion can give a site a gradient or an asymmetry that the structure's symmetry forbids.", "The remaining notes are on the crystal's structure and ground state.", "r²SCAN can make the volume of a compound of divalent Eu 5% too small.", "r²SCAN puts europium's filled 4f states too high, so the real gap may be much wider than r²SCAN's.", "The ground state's two gaps alone don't show whether spin–orbit coupling has inverted the bands.", "With spin–orbit coupling a gap in r²SCAN+rVV10 is usually too narrow, unless the bands are inverted, so it needn't be nearer the real one than the gap without.", "r²SCAN+rVV10 can choose the wrong magnetic order, or give one to a crystal that really has none."], "values": {"sites": {"Sb": {"isomer_shift_mm_per_s": 1.72, "quadrupole_coupling_mm_per_s": 1.64, "Vzz_1e21_V_per_m2": -3.75, "asymmetry": 0, "Vzz_axis": "along c (towards a neighbouring Eu)", "contact_hyperfine_field_T": null}}}, "structure": {"cell": {"a": 6.101, "c": 6.229}, "sites": [["Ca", "2e", 0, 0.5, 0.5], ["Eu", "1a", 0, 0, 0], ["Sb", "1b", 0, 0, 0.5], ["Br", "1d", 0.5, 0.5, 0.5], ["Br", "2f", 0, 0.5, 0]], "relaxed_in": "r²SCAN+rVV10", "starting_structure": "a calculated one from the Open Quantum Materials Database"}, "ground_state": {"method": "r²SCAN+rVV10", "program": "dft", "energy_above_hull_meV_per_atom": 21, "magnetic_order": "antiferromagnetic"}, "notes_on_the_results": {"notes": ["At Sb the calculation gives a contact hyperfine field of zero.", "By Löwdin's projections, Sb's valence shell holds 1.51 s and 4.28 p electrons, of which the p orbital along the axis of Vzz holds 1.42 electrons, and the two across it 1.43 each on average. These counts move charge from anions to cations, so they compare only between sites with like neighbours, and to about 0.03 electron. In our tests an imbalance of under 0.2 electron followed the gradient poorly. In a few test crystals an s electron was worth about −19 mm/s of shift, and a p electron +1."]}, "run_times": {"this_property": ["r²SCAN+rVV10 single point with electric field gradients (14 atoms, 100 k-points, spin-polarised): 21 s on 16 vCPUs (Intel Xeon).", "r²SCAN+rVV10 single point (14 atoms, 100 k-points, spin-polarised): 42 s on 16 vCPUs (Intel Xeon).", "Together these used 17 vCPU-minutes."]}}